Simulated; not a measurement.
{"formula": "CoTi3Sn2(PO4)6", "space_group": "P1", "property": "piezoelectric response", "method": {"name": "r²SCAN+U (U = 2.3 eV on Co and 1.4 eV on Ti), from the Berry phases and stresses of strained cells, the Born charges and the vibrations at Γ, at 0 K, with those charges from Berry phases, and with the electronic permittivity in HSE06, in its magnetic order", "program": "dft", "known_error": "In our tests of r²SCAN on three crystals like wurtzite, d₃₃ was 2 to 20% from the measured one, and a soft crystal's coefficients, or those whose electrons' and atoms' parts largely cancel, can be much further off; none of those tests was on a magnet."}, "notes": ["Perturbation theory here doesn't take r²SCAN with spin, so the electronic permittivity, on which k² and g rest in part, is HSE06's. In our tests HSE06's electronic permittivity was 5% below the measured one in MnO, and 7 to 25% below PBEsol+U's in four oxides.", "The coefficients are the independent ones of one domain, in Voigt's notation, with x along a and y in the plane of a and b. e is for a held strain, and d for a free crystal. Both change sign in the inverted crystal.", "The values leave out spin–orbit coupling.", "The remaining notes are on the crystal's structure and ground state.", "In our tests on oxides, the gap in r²SCAN with a U missed measured ones by 0.5 eV on average, and was about as often too wide as too narrow.", "r²SCAN+U can choose the wrong magnetic order, or give one to a crystal that really has none.", "With a U, an order of the d orbitals can distort a crystal far more than it really does."], "caution": "The crystal's structure or ground state is in some doubt; see the notes after the results.", "values": {"largest_longitudinal_e_C_per_m2": 0.69, "largest_longitudinal_d_pC_per_N": 5.0, "largest_shear_d_pC_per_N": 5.9, "size_of_hydrostatic_d_pC_per_N": 8.6, "largest_longitudinal_g_mV_m_per_N": 44.1, "largest_thickness_coupling_k2_percent": 3.4, "largest_shear_thickness_coupling_k2_percent": 1.4, "largest_clamped_film_e31f_C_per_m2": 0.25, "largest_harvesting_figure_GPa": 0.55, "e_C_per_m2": {"e11": 0.0, "e12": 0.03, "e13": 0.01, "e14": -0.01, "e15": -0.26, "e16": 0.04, "e21": 0.04, "e22": -0.03, "e23": 0.0, "e24": -0.24, "e25": -0.01, "e26": 0.01, "e31": -0.42, "e32": -0.34, "e33": -0.67, "e34": -0.03, "e35": 0.05, "e36": 0.01}, "d_pC_per_N": {"d11": 0.1, "d12": 0.1, "d13": 0.1, "d14": 0.0, "d15": -5.7, "d16": 1.4, "d21": 0.6, "d22": -0.5, "d23": 0.0, "d24": -5.4, "d25": -0.3, "d26": -0.3, "d31": -2.7, "d32": -1.8, "d33": -4.1, "d34": -0.5, "d35": 1.1, "d36": 0.0}}, "structure": {"cell": {"a": 8.331, "b": 8.35, "c": 9.147, "alpha": 90.12, "beta": 117.02, "gamma": 119.92}, "sites": [["Co", "1a", 0, 0, 0], ["Ti", "1a", 0.3698, 0.1873, 0.5601], ["Ti", "1a", 0.3878, 0.6968, 0.0866], ["Ti", "1a", 0.9749, 0.4896, 0.4669], ["Sn", "1a", 0.6467, 0.3259, 0.9766], ["Sn", "1a", 0.7324, 0.87, 0.6053], ["P", "1a", 0.1746, 0.7998, 0.2734], ["P", "1a", 0.1873, 0.8794, 0.7771], ["P", "1a", 0.4623, 0.5872, 0.778], ["P", "1a", 0.4705, 0.381, 0.2724], ["P", "1a", 0.8912, 0.0955, 0.2726], ["P", "1a", 0.8964, 0.3138, 0.7783], ["O", "1a", 0.008, 0.868, 0.7981], ["O", "1a", 0.0713, 0.49, 0.9358], ["O", "1a", 0.0808, 0.6154, 0.325], ["O", "1a", 0.0813, 0.7326, 0.6107], ["O", "1a", 0.0841, 0.1131, 0.44], ["O", "1a", 0.2559, 0.5283, 0.6113], ["O", "1a", 0.3215, 0.0827, 0.7585], ["O", "1a", 0.3228, 0.1963, 0.1279], ["O", "1a", 0.3231, 0.975, 0.4404], ["O", "1a", 0.3304, 0.8066, 0.2239], ["O", "1a", 0.3451, 0.8608, 0.9344], ["O", "1a", 0.4175, 0.532, 0.2257], ["O", "1a", 0.4417, 0.5855, 0.9348], ["O", "1a", 0.4587, 0.35, 0.4376], ["O", "1a", 0.5119, 0.4337, 0.7585], ["O", "1a", 0.6518, 0.7867, 0.8002], ["O", "1a", 0.6733, 0.2439, 0.7587], ["O", "1a", 0.6916, 0.8917, 0.223], ["O", "1a", 0.7073, 0.47, 0.3258], ["O", "1a", 0.8536, 0.2423, 0.325], ["O", "1a", 0.8778, 0.3552, 0.6121], ["O", "1a", 0.9291, 0.1466, 0.7991], ["O", "1a", 0.9392, 0.1348, 0.1322], ["O", "1a", 0.994, 0.8068, 0.1322]], "relaxed_in": "r²SCAN+U (U = 2.3 eV on Co and 1.4 eV on Ti)", "starting_structure": "a calculated one from the Materials Project"}, "ground_state": {"method": "r²SCAN+U", "program": "dft", "energy_above_hull_meV_per_atom": 5, "magnetic_order": "ferromagnetic", "kind_of_order_is_decided_in_this_method": false}, "notes_on_the_results": {"notes": ["Elastic constants, with the atoms free and no field: C₁₁ = 99.3, C₁₂ = 2.2, C₁₃ = 35.4, C₂₂ = 100, C₂₃ = 36.9, C₃₃ = 123, C₄₄ = 45.3, C₅₅ = 45.8 and C₆₆ = 47.7 GPa, among others.", "The longitudinal e is largest in size along (x, y, z) = (−0.32, 0.00, 0.95), at −0.69 C/m². Of that, −0.08 comes from the electrons with the atoms held, and −0.61 from the atoms' shifts.", "A plate's most nearly longitudinal thickness vibration has a coupling k² of up to 3.4%, with the plate's normal along (x, y, z) = (−0.33, 0.00, 0.94). Along it, the static permittivity with the cell held is 12.5, and the stiffness against stretching is 123 GPa. A shear thickness vibration's k² is up to 1.4%, with the normal along (x, y, z) = (0.96, 0.28, −0.03). Its motion is along (x, y, z) = (0.01, −0.16, 0.99), with an e of 0.27 C/m² in size and a stiffness at zero field of 45.5 GPa. The static permittivity along that normal is 12.4.", "In a film that its substrate holds in the plane, the transverse coefficient e₃₁,f, which is the charge on its faces for a stretch in the plane, is up to 0.25 C/m² in size, with the film's normal along (x, y, z) = (0.13, −0.38, 0.92). With that normal, e₃₁,f is −0.25 C/m² for a stretch along (x, y, z) = (0.96, −0.19, −0.21), against −0.11 for one across that. Of the −0.25, +0.01 comes from the electrons with the atoms held, and −0.26 from the atoms' shifts, to which the vibration at 133 cm⁻¹ (63% O and 27% Sn, by kinetic energy) gives −0.37. The harvesting figure e₃₁,f²/ε is up to 0.55 GPa, with the normal along (x, y, z) = (0.12, −0.39, 0.91), where the film's relative permittivity is 12.9.", "In size, the largest longitudinal d is 5.0 pC/N, along (x, y, z) = (−0.61, −0.14, 0.78). The largest voltage coefficient g of a plate with electrodes on its faces, which is d over the free crystal's permittivity, both along its normal, is 44.1 mV m/N, along (x, y, z) = (−0.62, −0.15, 0.77). The largest shear coefficient of any cut is 5.9 pC/N in size, with the field along (x, y, z) = (−1.00, 0.00, 0.04), and the shear in a plane that contains the field. The hydrostatic coefficient, which is the polarisation that an equal pressure on all sides gives, is 8.6 pC/N in size.", "A comparison in PBEsol, with a U of 3.32 eV on Co, on the crystal relaxed again, gave no result. One of its runs stopped before its end. That relaxation, and any run in PBEsol with phonons or Berry phases, count in this record's times, but not in its values.", "The remaining notes are on the crystal's structure and ground state.", "The crystal's structure is within 0.1 Å of space group R3.", "The crystal's relaxation began in space group R3 with 36 atoms in the primitive cell, and didn't keep that symmetry.", "The magnetic order is undecided, since the lowest states are too close to rank with confidence. The spins lie 8.3 Å or more apart and hardly couple, so they would be paramagnetic at all but the lowest temperatures."]}, "run_times": {"this_property": ["r²SCAN+U finite-difference Γ-point phonons with their ground state (36 atoms, 48 k-points, spin-polarised): 5.0 h on 16 vCPUs (Intel Xeon).", "r²SCAN+U single point with Berry-phase polarisation, 230 runs (36 atoms, spin-polarised): from 26 s (3×3×3 k-mesh) to 3.7 min (4×4×4 k-mesh) on 16 vCPUs, summing to 6.9 h.", "HSE06 single point (36 atoms, 12 k-points, spin-polarised): 15 min on 16 vCPUs (Intel Xeon).", "HSE06 DFPT permittivity and Born charges with their ground state (36 atoms, 12 k-points, further k-points of its own for the field's response, spin-polarised): 24 min on 32 vCPUs (Intel Xeon).", "PBEsol+U single point, 2 runs (36 atoms, 3×3×3 k-mesh, spin-polarised): 36 s each on 16 vCPUs (Intel Xeon).", "PBEsol+U search for the lowest filling of the orbitals (36 atoms, 8 k-points, spin-polarised, light settings): 11 min on 4 vCPUs (Intel Xeon).", "PBEsol+U relaxation, 2 runs (36 atoms, spin-polarised): 2.3 min (100 k-points, 2 steps) and 2.6 min (3×3×3 k-mesh, 10 steps) on 16 vCPUs (Intel Xeon).", "PBEsol+U single point with band energies, 2 runs (36 atoms, 100 k-points, spin-polarised): 69 s (bands at 91 k-points) and 84 s (bands at 121 k-points) on 16 vCPUs (AMD EPYC).", "PBEsol+U DFPT Γ-point phonons, permittivity and Born charges with their ground state, unfinished (36 atoms, 48 k-points, spin-polarised): 10 h on 16 vCPUs (Intel Xeon).", "Together these used 370 vCPU-hours."]}}